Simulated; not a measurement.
{"formula": "Sc2CuAu", "space_group": "Fm-3m", "property": "optical response and colour of a metal", "method": {"name": "r²SCAN", "program": "dft", "known_error": "In our tests on 21 metals, its reflectance near 633 nm missed the measured one by 4 percentage points in the median, but by 19 to 28 in copper, TiN and AuAl₂, and in an earlier test by 38 in VN."}, "notes": ["The spectrum is that of independent particles, without local fields or spin–orbit coupling. The free electrons' damping isn't calculated, but taken as 0.1 eV. The transitions between bands are smeared by 0.1 eV, and their lifetimes, which would smooth peaks and dips, are left out.", "A reflectance is a flat surface's at normal incidence, and the colour is that of its mirror reflection in daylight. They and ε are means over polarisations. The film is free-standing and has that mean ε, and the sunlight is AM1.5G. The sphere is far smaller than the wavelength, and a value for a range is a mean over photon energy. The dip is the lowest clear local minimum from 390 to 750 nm, and its place is only rough.", "r²SCAN puts the filled d bands of Cu and Au too high, so any transitions from them begin too low, in a true metal by some tenths of an eV.", "The lowest plasmon is taken as the first energy at which ε₁ rises through zero with an ε₂ under 2, or under 5 if that zero is sharp. The strongest peak of energy loss can lie far higher. Over 8 eV ε₁ often grazes zero, so the plasmon can be many eV wide, and another zero could have counted. Its energy hasn't been tested against measurement."], "values": {"unscreened_plasma_energy_of_free_electrons_eV": 4.79, "lowest_plasmon_eV": 12.5, "interband_onset_eV": null, "reflectance_percent": {"450 nm": 29, "550 nm": 26, "633 nm": 50, "650 nm": 52}, "permittivity_at_633_nm": {"ε1": -3.3, "ε2": 5.5}, "dip_in_reflectance": {"wavelength_nm": 520, "reflectance_percent": 25}, "interband_ε2": {"0.5 eV": 101, "0.75 eV": 24, "1 eV": 11, "1.25 eV": 6.0, "1.5 eV": 6.1, "2 eV": 4.9, "3 eV": 8.2, "5 eV": 8.1}, "plasmonic_quality_−ε1/ε2_at_633_nm": 0.59, "colour_CIELAB": {"L*": 63, "a*": 19, "b*": 4, "C*": 20}, "sunlight_absorbed_by_an_opaque_piece_percent": 41, "daylight_through_a_10_nm_film_percent": 61, "absorption_of_a_small_sphere_in_water_um2_per_um3": {"400 to 700 nm": 26, "700 to 1350 nm": 9.5}, "mean_interband_ε2_from_800_to_2500_nm": 20}, "structure": {"cell": {"a": 6.633}, "sites": [["Sc", "8c", 0.25, 0.25, 0.25], ["Cu", "4a", 0, 0, 0], ["Au", "4b", 0.5, 0.5, 0.5]], "relaxed_in": "r²SCAN", "starting_structure": "a calculated one from the Open Quantum Materials Database"}, "ground_state": {"method": "r²SCAN", "program": "dft", "energy_above_hull_meV_per_atom": 7, "magnetic_order": "none"}, "notes_on_the_results": {"notes": ["The mean ε₁ first rises through zero at 2.19 eV, but with an ε₂ of 4.5 that is too damped to count as a plasmon. With such a loss a zero counts only if its width is under a fifth of its energy, and this one's width is 0.64 eV. The lowest zero that is sharp, or has little loss, is the plasmon at 12.50 eV.", "Up to 8 eV, the mean ε₂ of the transitions between bands has local peaks of 12 at 5.9 eV and 7.7 at 7.2 eV. It is already over 1 at 0.3 eV, the lowest energy that is looked at, so no onset is given. A clear window, in which it stays under 1 just above the plasmon, is looked for only where the plasmon lies under 5 eV.", "Between 0.5 and 5 eV, a small sphere of it in water absorbs with its most prominent peak at 2.04 eV, where its cross-section for each volume is 41 μm² per μm³ and ε is −2.2 + 5.0i. The sphere's plasmon needs ε₁ near −3.5 and a small ε₂."]}, "run_times": {"this_property": ["r²SCAN single point with independent-particle optics (4 atoms, 9×9×9 k-mesh, 33 empty bands, k·p interpolation between the k-points): 97 s on 4 vCPUs (AMD EPYC)."]}}